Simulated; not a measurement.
{"formula": "CsMnCr(CN)6", "space_group": "F-43m", "property": "refractive index and optical absorption", "method": {"name": "r²SCAN by independent particles, moved to HSE06's gap, without excitons, local fields, phonons or spin–orbit coupling", "program": "dft", "known_error": "We have no test on magnets, and in our tests on 54 other crystals with direct gaps over 1.2 eV, it missed the refractive index measured below the gap by 3% on average."}, "notes": ["HSE06 can open a false gap in a magnetic chalcogenide, pnictide or intermetallic compound of V, Cr, Fe, Co or Ni that is really a metal, or make a real gap far too wide: in one of our tests three times the measured one.", "The onsets share the error of HSE06's gap. In our tests on 44 magnetic insulators of 3d metals, HSE06 missed the measured gap, mostly an edge of absorption, by 0.7 eV on average, and was usually too wide.", "The remaining notes are on the crystal's structure and ground state.", "r²SCAN can choose the wrong magnetic order, or give one to a crystal that really has none."], "caution": "Some of these results are doubtful; see the notes after them.", "structure": {"cell": {"a": 10.797}, "sites": [["Cs", "4a", 0, 0, 0], ["Mn", "4c", 0.25, 0.25, 0.25], ["Cr", "4d", 0.75, 0.75, 0.75], ["C", "24g", 0.5609, 0.25, 0.25], ["N", "24g", 0.0466, 0.25, 0.25]], "relaxed_in": "r²SCAN", "starting_structure": "a calculated one from the Materials Project"}, "values": {"refractive_index_at_long_wavelengths": 1.6, "electronic_permittivity": 2.57, "refractive_index_at_589_nm": 1.63, "abbe_number": 31, "onset_of_direct_absorption_at_1_per_μm_eV": 4.81, "onset_above_band_gap_eV": 1.66, "onset_of_direct_absorption_at_10_per_μm_eV": 4.85, "direct_absorption_at_589_nm_per_μm": 0, "efficiency_of_an_ideal_solar_cell_0.5_μm_thick_by_direct_absorption_percent": 0.3}, "ground_state": {"method": "r²SCAN", "program": "dft", "energy_above_hull_meV_per_atom": 244, "magnetic_order": "ferrimagnetic"}, "notes_on_the_results": {"notes": ["Every transition is moved up by 1.95 eV, which makes the least direct gap 3.16 eV, as in HSE06. That is also its band gap, to within 0.02 eV.", "The transition across r²SCAN's least direct gap, at L, is forbidden or nearly so: its Kane energy 2|p|²/m is under 0.01 eV. The first transition at that point whose mean Kane energy is 1 eV or more lies 1.76 eV higher.", "Direct absorption that is under 1 per μm, but can still matter in a thick piece, begins at the least direct gap of 3.16 eV.", "Up to 10 eV, the mean ε₂, smoothed by 0.1 eV, has 5 peaks, of which the lowest in energy and the most prominent are 2.7 at 5.0 eV, 3.4 at 6.9 eV, 3.4 at 8.5 eV and 3.3 at 9.7 eV.", "Sunlight (AM1.5G) offers 1.2 mA/cm² above the band gap of 3.14 eV, of which a film 500 nm thick on a mirror, with no reflection at its front, absorbs 0.1. With only the radiative loss of a perfect absorber with that gap, a film's efficiency would be 0.3%. That is as uncertain as the absorption near the edge.", "The shift exceeds the gap that it corrects, so the strength of the absorption near the edge is uncertain. Where that absorption is strong, the index is uncertain too, even at long wavelengths. In a magnet one shift for all transitions is crude, and those within an ion's own shell, which colour many such crystals, are missing.", "The remaining notes are on the crystal's structure and ground state.", "Without a U, the gap in r²SCAN of a compound with moments on an open d shell can be several times too narrow."]}, "run_times": {"this_property": ["HSE06 single point with band energies (15 atoms, 3×3×3 k-mesh, bands at 3 k-points, spin-polarised): 27 s on 16 vCPUs (AMD EPYC).", "r²SCAN single point with independent-particle optics (15 atoms, 5×5×5 k-mesh, 117 bands, k·p interpolation between the k-points, spin-polarised): 71 s on 4 vCPUs (AMD EPYC).", "r²SCAN single point with independent-particle optics (15 atoms, 5×5×5 k-mesh, 1 k-point for the optics, 32 empty bands, spin-polarised): 39 s on 4 vCPUs (AMD EPYC).", "Together these used 15 vCPU-minutes."]}}